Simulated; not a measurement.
{"formula": "TiF3", "space_group": "Cmmm", "property": "surface energy and band edges", "of": {"face": "(0 1 0)", "termination": "half a plane of TiF, with 2 F at 1.43 Å beneath it as cut"}, "method": {"name": "r²SCAN+U (U = 1.4 eV on Ti) on a slab", "program": "dft"}, "notes": ["The cut leaves half of one plane on each side, and a face that ends in a whole plane can have very different values.", "The cut breaks 13.9 Ti–F (1.97 to 1.99 Å) bonds per nm², for the two new faces together.", "In the slab, the orbitals that have a U started from the crystal's own filling. The free atoms were slightly shaken. The outer ions' other fillings weren't searched, and one may lie lower.", "The slab is bare and stoichiometric. A learned potential (PET-OMat) chose its cut and starting positions, from which r²SCAN+U relaxed it.", "The remaining notes are on the crystal's structure and ground state.", "In our tests on five chlorides and bromides, the gap in r²SCAN with a U was up to 1.5 eV too narrow. We have tested no fluoride, whose gap may be several eV too narrow.", "r²SCAN+U can choose the wrong magnetic order, or give one to a crystal that really has none.", "A U can give moments to a compound with one d electron that really has none, as it does the metal SrVO₃, and VO₂, whose ions really pair.", "With a U, an order of the d orbitals can distort a crystal far more than it really does."], "caution": "Some of these results are doubtful; see the notes after them.", "values": {"surface_energy_J_per_m2": null, "ionisation_energy_eV": null, "electron_affinity_eV": null}, "structure": {"cell": {"a": 5.422, "b": 5.707, "c": 3.971}, "sites": [["Ti", "2a", 0, 0, 0], ["F", "2d", 0, 0, 0.5], ["F", "4e", 0.25, 0.25, 0]], "relaxed_in": "r²SCAN+U (U = 1.4 eV on Ti)", "starting_structure": "a calculated one from the Materials Project", "slab": {"atoms": 32, "thickness_A": 11.4, "surface_cell": {"a": 5.42, "b": 7.94, "gamma": 90.0}}}, "ground_state": {"method": "r²SCAN+U", "program": "dft", "energy_above_hull_meV_per_atom": 19, "magnetic_order": "antiferromagnetic"}, "notes_on_the_results": {"notes": ["Those differ slightly, which adds to the error of any difference between the runs, and can by itself fail a check.", "The slab, or the cell that it's set against, may not have kept the crystal's state of spins and orbitals. More than 3.5 Å below the face, neighbouring atoms move 0.5 Å against each other as the slab relaxes, so it may no longer be a piece of this crystal. So its figures are unreliable, and none is given as a value.", "The remaining notes are on the crystal's structure and ground state.", "The crystal's relaxation began in space group Pm-3m with 4 atoms in the primitive cell, and didn't keep that symmetry.", "The crystal lies 19 meV per atom above another structure of this formula, one from the Materials Project in space group C2/c."], "on_the_method": {"known_error": "None applies, since it gives no value."}}, "run_times": {"this_property": ["The learned potential PET-OMat, first guess at the structure, which DFT may not use (8 atoms): 7 s on 4 vCPUs (AMD EPYC).", "The learned potential PET-OMat, screening and relaxations of candidate slabs, 3 runs (at most 96 atoms): from 47 s (1 face) to 5.9 min (12 faces) on 16 vCPUs, summing to 7.8 min.", "r²SCAN+U relaxation in a fixed cell, 9 runs (spin-polarised): from 22 s (8 atoms, 112 k-points, 8 steps) to 29 min (40 atoms, 49 k-points, cell with vacuum, 12 steps) on 16 vCPUs, summing to 44 min.", "r²SCAN+U single point, 3 runs (8 atoms, spin-polarised): from 9 s (108 k-points) to 11 s (112 k-points) on 4 vCPUs (AMD EPYC), summing to 29 s.", "r²SCAN+U single point, 7 runs (spin-polarised): from 19 s (24 atoms, 16 k-points, cell with vacuum) to 26 min (40 atoms, 100 k-points, cell with vacuum) on 16 vCPUs, summing to 35 min.", "r²SCAN+U single point (40 atoms, 16 k-points, spin-polarised, cell with vacuum): 56 min on 16 vCPUs (AMD EPYC).", "r²SCAN+U relaxation in a fixed cell, with its SCF unconverged (24 atoms, 9 k-points, spin-polarised, cell with vacuum): 1.8 min on 16 vCPUs (AMD EPYC).", "r²SCAN+U relaxation in a fixed cell (24 atoms, 9 k-points, spin-polarised, cell with vacuum, 17 steps): 32 min on 16 vCPUs (AMD EPYC).", "r²SCAN+U single point with band energies (40 atoms, 100 k-points, bands at 38 k-points, spin-polarised, cell with vacuum): 5.3 min on 16 vCPUs (AMD EPYC).", "r²SCAN+U single point with band energies (8 atoms, 4×4×4 k-mesh, bands at 1 k-point, spin-polarised): 7 s on 4 vCPUs (AMD EPYC).", "HSE06 single point (8 atoms, 4×4×4 k-mesh, spin-polarised): 9 s on 16 vCPUs (AMD EPYC).", "Together these used 49 vCPU-hours.", "These runs were for 4 cuts of its faces together."]}}